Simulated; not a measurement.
{"title": "HF splitting its H–F bond over ZrF₅ and O, with H₂O as the proton's relay, on fluorinated monoclinic ZrO₂(-111), with 18.0 F per nm²", "sort": "a cation's further halogenation", "process": "chemical etching, by neutral molecules or atoms in a vacuum, with no ions, light or solvent", "equation": "*ZrF₅ + *O + HF(g) + H₂O(g) → *ZrF₅–F + *O–H + H₂O(g)", "notation": "A star marks an atom that is bound to the rest of the solid, a dot a dangling bond, and (g) one molecule or atom in the gas. A cation is written with every halogen that touches it, shared ones included, and without its other anions, so that isn't its valence.", "surface": "fluorinated monoclinic ZrO₂(-111), with 18.0 F per nm².", "molecules": ["HF, hydrogen fluoride", "H₂O, water"], "series": [{"series": "A molecule parts over two of the surface's atoms (the etchant: HF; the surface: fluorinated monoclinic ZrO₂(-111), with 18.0 F per nm²; the site: 1; the cation's halogens: F₅; the atoms to which its halves are drawn: Zr and O)", "what_changes": "the proton's relay", "here": "H₂O"}, {"series": "A molecule parts over two of the surface's atoms (the etchant: HF; the proton's relay: H₂O; the cation's halogens: F₅; the atoms to which its halves are drawn: a cation and O)", "what_changes": "the surface and its site", "here": "fluorinated monoclinic ZrO₂(-111), with 18.0 F per nm²; site 1, Zr and O"}], "method": {"slab": "The slab was cut from the bulk crystal, with 3 trilayers, of which the lowest is held. Some of the top layer's O were each exchanged for two F, at places that were sought with the learned potential PET-MAD and ranked in r²SCAN+rVV10. That layer is an oxyfluoride, with about a quarter of the F below the surface. Its back has the same ending, which is held too. For this record DFT relaxed all but the 48 held atoms of the slab's 132 (Zr₃₆O₄₈F₄₈), in a periodic cell of 11.97 by 12.18 Å at 114° (1.33 nm²) that is 27.5 Å high.", "dft": "Plane-wave PAW DFT, with a cutoff of 570 eV (around which the plane waves fade out), the Γ point alone, Gaussian smearing of 0.01 eV and a dipole correction. Each gas is one molecule in a box, at the same cutoff. Structures were converged on r²SCAN+rVV10's own forces, to 0.03 eV/Å unless a doubt says otherwise, by our optimiser, in which a learned potential only chooses the next point. Each energy is then a single point with a search for lower electronic states, magnetic ones included. The values in HSE06-D3(BJ), rev-vdW-DF2, RPBE and ωB97M-V are such single points on r²SCAN+rVV10's structures, and not those methods' own minima or saddles. RPBE has no dispersion term, so can put a state that dispersion binds, as it does a large adsorbed molecule, far too high.", "search": "Paths were searched with the potential PET-MAD (PET-MAD-S 1.6, learned from r²SCAN without spin), with D3(BJ) added. From 3 choices of reacting atoms it relaxed 217 poses with the bonds half made, tried to climb from 29 of them to saddles, and drove the bonds from 16 other starts, and found 25 paths, repeats included. 4 of the lowest paths were then tried in DFT. The record gives one that runs downhill from the gas if there is one, and otherwise the lowest, preferring those without side reactions. Each saddle has a negative curvature in DFT, and was followed down on both sides. A lower path, or another reaction altogether, may exist. Any barrier between the gas and the path's start wasn't searched for in DFT. Beside those counts, a second search from 40 new starts, with another learned potential, offered DFT one further path. The lowest product was also sought by a second search, from new starts.", "zero_point_terms": "They are harmonic, from the vibrations of 9 atoms at and around the reacting bonds, with all the others held.", "warnings": "The optimiser's points go through the program's interface for dynamics, which can warn of a trajectory's energy whenever the search jumps to an unrelated structure. A real change of electronic state at a given structure shows against its single point, and is then listed as a doubt."}, "known_errors": ["This sort of step hasn't been checked against measurements. Where 17 saddles from the same search were set against experiments, mostly for small molecules on silicon and metals, r²SCAN+rVV10's energy from the gas was off by 0.38 eV on average (70% of their mean size), and too low in 16.", "In a random 44 steps with a whole barrier, a harder search from another seed moved that by a mean 0.04 eV (3%), and lowered no highest saddle by over 0.05 eV, but in two it found only a barrier 0.3 or 0.5 eV (5 or 48%) higher. Of eight with a partial or stray path, it lowered one by 1.05 eV (75% of those barriers' mean). Of 11 with no barrier, it gave a saddle in one. ", "Energies are electronic ones, extrapolated to no smearing, with no zero-point, thermal or entropy terms and no spin–orbit coupling. They hold for this slab and coverage, and the slab's size wasn't varied for this case."], "doubts": ["Some of these results are doubtful; see the notes after them."], "reacting_bonds": {"mechanism_searched": "The molecule's F goes to Zr. Its H goes to O. The proton goes by way of H₂O, which takes it and gives up one of its own.", "site_and_mechanism": "over two bonded atoms", "bonds_to_form": ["Zr112–F133", "O135–H134", "O109–H136"], "bonds_to_break": ["F133–H134", "O135–H136"], "bonds_free_to_break_or_stay": ["Zr112–O109"]}, "outcome": "One saddle was found on the path. The step's largest rise is from the path's start to the products apart. The path's end is barely a minimum, and would hardly last. The reacting atom loses a halogen on the way, so the path doesn't end in the named product.", "values": [{"quantity": "barrier, for a later part of the step, on a path to another product", "definition": "The energy of the saddle less that of the path's start.", "eV": {"r²SCAN+rVV10": 1.07, "HSE06-D3(BJ)": 1.26, "rev-vdW-DF2": 1.2, "RPBE": 1.5, "ωB97M-V": 1.06}, "agreement": "The slab's 4 methods with dispersion span 0.20 eV, or 19% of r²SCAN+rVV10's value.", "zero_point_term_to_add_eV": {"r²SCAN+rVV10": -0.05}}, {"quantity": "saddle's energy from the gas, for a later part of the step, on a path to another product", "definition": "The energy of the saddle less that of the reactants apart. It's negative where the saddle lies below the gas's level.", "eV": {"r²SCAN+rVV10": -0.87, "HSE06-D3(BJ)": -0.5, "rev-vdW-DF2": -0.5, "RPBE": 0.68, "ωB97M-V": -0.76}, "agreement": "The slab's 4 methods with dispersion agree on the sign, and span 0.37 eV, or 43% of r²SCAN+rVV10's value. RPBE, without dispersion, has the opposite sign to r²SCAN+rVV10.", "zero_point_term_to_add_eV": {"r²SCAN+rVV10": 0.19}}, {"quantity": "reverse barrier, for a part of the step, with further reactions", "definition": "The energy of the saddle less that of the path's end. It isn't that of the equation as written, since other bonds have changed too (in the path's end, Zr112–F121 parted).", "eV": {"r²SCAN+rVV10": 0.03, "HSE06-D3(BJ)": 0.01, "rev-vdW-DF2": -0.03, "RPBE": -0.17, "ωB97M-V": 0.07}, "agreement": "The slab's 4 methods with dispersion lie on both sides of zero, and span 0.10 eV.", "zero_point_term_to_add_eV": {"r²SCAN+rVV10": -0.04}}, {"quantity": "largest rise, with further reactions", "definition": "Each method's own largest rise from one state to a later one, between the reactants and the products, among the states that it calculated. In r²SCAN+rVV10 it's from the path's start to the products apart. It isn't that of the equation as written, since other bonds have changed too (in the surface after the step, Zr112–F121 parted).", "eV": {"r²SCAN+rVV10": 1.93, "HSE06-D3(BJ)": 1.99, "rev-vdW-DF2": 1.92, "RPBE": 1.68, "ωB97M-V": 1.88}, "agreement": "The slab's 4 methods with dispersion span 0.11 eV, or 6% of r²SCAN+rVV10's value.", "zero_point_term_to_add_eV": {"r²SCAN+rVV10": -0.11}}, {"quantity": "adsorption energy", "definition": "The energy of the adsorbed complex less that of the reactants apart. It's negative where the gas binds, before it reacts. Only places near the reacting sites were searched.", "eV": {"HSE06-D3(BJ)": -1.73, "rev-vdW-DF2": -1.55, "RPBE": -0.69, "ωB97M-V": -1.71}, "zero_point_term_to_add_eV": {"r²SCAN+rVV10": 0.22}}, {"quantity": "reaction energy, with further reactions", "definition": "The energy of the products apart less that of the reactants apart. It's negative where the step releases energy. The surface after was relaxed from this path's end, and may not be in its lowest form. It isn't that of the equation as written, since other bonds have changed too (in the surface after the step, Zr112–F121 parted).", "eV": {"r²SCAN+rVV10": -0.01, "HSE06-D3(BJ)": 0.22, "rev-vdW-DF2": 0.22, "RPBE": 0.83, "ωB97M-V": 0.06}, "agreement": "The slab's 4 methods with dispersion lie on both sides of zero, and span 0.23 eV.", "zero_point_term_to_add_eV": {"r²SCAN+rVV10": 0.12}}, {"quantity": "reaction energy before anything leaves, with further reactions", "definition": "The energy of the path's end less that of the reactants apart. It isn't that of the equation as written, since other bonds have changed too (in the path's end, Zr112–F121 parted).", "eV": {"r²SCAN+rVV10": -0.9, "HSE06-D3(BJ)": -0.51, "rev-vdW-DF2": -0.47, "RPBE": 0.86, "ωB97M-V": -0.82}, "agreement": "The slab's 4 methods with dispersion agree on the sign, and span 0.43 eV, or 48% of r²SCAN+rVV10's value. RPBE, without dispersion, has the opposite sign to r²SCAN+rVV10.", "zero_point_term_to_add_eV": {"r²SCAN+rVV10": 0.23}}, {"quantity": "desorption energy of what leaves, with further reactions", "definition": "The energy of the products apart less that of the path's end. It includes the surface's relaxation afterwards, and no barrier to it was searched for. It isn't that of the equation as written, since other bonds have changed too (in the surface after the step, Zr112–F121 parted; in the path's end, Zr112–F121 parted).", "eV": {"r²SCAN+rVV10": 0.89, "HSE06-D3(BJ)": 0.73, "rev-vdW-DF2": 0.69, "RPBE": -0.03, "ωB97M-V": 0.89}, "agreement": "The slab's 4 methods with dispersion agree on the sign, and span 0.20 eV, or 22% of r²SCAN+rVV10's value.", "zero_point_term_to_add_eV": {"r²SCAN+rVV10": -0.11}}], "notes": ["A separate search over sites and conformers found no product of this equation alone that lies more than 0.05 eV below this path's.", "No rate is given, since the barrier or the vibrations that were calculated don't support one."], "states": {"about": "All of these are r²SCAN+rVV10's, unless a key names another method. An atom's number is its place in the cell, and a bonded neighbour is any atom within about 1.3 times the sum of the covalent radii, which at a saddle can be a mere contact. Energies count from the surface before the step, with any arriving gas far away. An imaginary wavenumber is from DFT's curvature along a direction that the optimiser's model gave, so its size is a lower limit. Stiff vibrations are the harmonic ones above 1300 cm⁻¹, of the atoms around the reacting bonds alone. A slab's gap and edges are those of the whole thin slab at its k-points, surface states and underside included, so they aren't the material's own. Where a molecule has no bound empty level, its LUMO is a state of its box. The dipole is the whole cell's, and is positive where its positive end is on top.", "in_order": [{"state": "the surface before the step", "is": "a minimum", "lengths_Å": {"Zr112–O109": 2.03}, "bonded_neighbours_Å": {"O109": "Zr103 1.97, Zr112 2.03, Zr107 2.16", "Zr112": "F131 1.89, F102 2.20, F118 2.23, F121 2.33, F117 2.41, O109 2.03, O88 2.17, O86 2.19"}, "bader_charges_e": {"O109": -1.28, "Zr112": 2.78}, "gap_eV": {"r²SCAN+rVV10": 4.72, "HSE06-D3(BJ)": 5.87}, "band_edges_from_the_vacuum_eV": {"r²SCAN+rVV10": {"highest_filled": -9.63, "lowest_empty": -4.91}, "HSE06-D3(BJ)": {"highest_filled": -10.51, "lowest_empty": -4.64}}, "dipole_e_Å": 0.02}, {"state": "the first arriving gas", "is": "a molecule of HF", "lengths_Å": {"F133–H134": 0.92}, "stiff_vibrations_per_cm": [4095], "bonded_neighbours_Å": {"F133": "H134 0.92", "H134": "F133 0.92"}, "bader_charges_e": {"F133": -0.72, "H134": 0.72}, "homo_lumo_gap_eV": {"r²SCAN+rVV10": 9.73, "HSE06-D3(BJ)": 10.74}}, {"state": "the second arriving gas", "is": "a molecule of H₂O", "lengths_Å": {"O135–H136": 0.96}, "stiff_vibrations_per_cm": [1643, 3811, 3912], "bonded_neighbours_Å": {"O135": "H136 0.96, H137 0.96", "H136": "O135 0.96"}, "bader_charges_e": {"O135": -1.14, "H136": 0.57}, "homo_lumo_gap_eV": {"r²SCAN+rVV10": 7.22, "HSE06-D3(BJ)": 7.97}}, {"state": "the adsorbed complex", "is": "a minimum off the path, the lowest that was found with the gas whole, which may lie at another site", "lengths_Å": {"O135–H134": 2.93, "F133–H134": 0.95, "O135–H136": 0.99, "O135–Zr103": 2.24, "H134–F130": 1.55}, "stiff_vibrations_per_cm": [1634, 3245, 3482, 3561], "bonded_neighbours_Å": {"Zr103": "O109 1.97, O82 2.09, O135 2.24, O91 2.31, F124 2.05, F115 2.09, F94 2.14, F100 2.45", "F130": "Zr113 1.96", "F133": "H134 0.95", "H134": "F133 0.95", "O135": "H137 0.98, H136 0.99, Zr103 2.24", "H136": "O135 0.99"}, "bader_charges_e": {"Zr103": 2.77, "F130": -0.71, "F133": -0.76, "H134": 0.76, "O135": -1.27, "H136": 0.68, "sum over the atoms from the gas": 0.07}, "gap_eV": {"r²SCAN+rVV10": 4.68, "HSE06-D3(BJ)": 5.83}, "dipole_e_Å": 0.07, "other_bonds_since_the_reactants": "Zr103–O135 formed, and Zr107–F125 parted"}, {"state": "the path's start", "is": "a minimum", "energy_eV": -1.94, "lengths_Å": {"Zr112–F133": 2.0, "O135–H134": 1.03, "O109–H136": 2.92, "F133–H134": 1.44, "O135–H136": 1.0, "Zr112–O109": 2.05}, "stiff_vibrations_per_cm": [1341, 1724, 1733, 2704, 3026, 3158], "bonded_neighbours_Å": {"O109": "Zr103 2.01, Zr112 2.05, Zr107 2.09", "Zr112": "F133 2.00, F118 2.22, F131 2.22, F102 2.29, F117 2.30, O109 2.05, O86 2.10, O88 2.26", "F133": "Zr112 2.00", "H134": "O135 1.03", "O135": "H136 1.00, H137 1.00, H134 1.03", "H136": "O135 1.00"}, "bader_charges_e": {"O109": -1.27, "Zr112": 2.8, "F133": -0.71, "H134": 0.69, "O135": -1.22, "H136": 0.68, "sum over the atoms from the gas": 0.13}, "gap_eV": {"r²SCAN+rVV10": 4.59, "HSE06-D3(BJ)": 5.74}, "dipole_e_Å": 0.49, "other_bonds_since_the_reactants": "Zr104–F129 and Zr108–F131 formed, and O81–Zr108, O90–Zr108, Zr106–F124, Zr107–F125 and Zr112–F121 parted"}, {"state": "the saddle", "is": "a saddle", "energy_eV": -0.87, "lengths_Å": {"Zr112–F133": 1.91, "O135–H134": 0.96, "O109–H136": 1.03, "F133–H134": 3.22, "O135–H136": 1.52, "Zr112–O109": 2.16}, "angles_deg": {"H134–F133–Zr112": 114, "O109–Zr112–F133": 76, "F133–H134–O135": 72, "H136–O135–H134": 123, "O135–H136–O109": 151, "Zr112–O109–H136": 105}, "imaginary_wavenumber_per_cm": 59, "stiff_vibrations_per_cm": [1590, 2560, 3758, 3871], "bonded_neighbours_Å": {"O109": "H136 1.03, Zr103 2.12, Zr112 2.16, Zr107 2.26", "Zr112": "F133 1.91, F131 2.20, F102 2.24, F118 2.26, F117 2.28, O86 2.10, O109 2.16, O88 2.25", "F133": "Zr112 1.91", "H134": "O135 0.96", "O135": "H134 0.96, H137 0.96", "H136": "O109 1.03"}, "bader_charges_e": {"O109": -1.33, "Zr112": 2.79, "F133": -0.67, "H134": 0.63, "O135": -1.19, "H136": 0.67}, "gap_eV": {"r²SCAN+rVV10": 4.54, "HSE06-D3(BJ)": 5.7}, "dipole_e_Å": 0.71, "other_bonds_since_the_reactants": "Zr98–F121, Zr104–F129 and Zr108–F131 formed, and O90–Zr108 and Zr112–F121 parted"}, {"state": "the path's end", "is": "a minimum", "energy_eV": -0.9, "lengths_Å": {"Zr112–F133": 1.92, "O135–H134": 0.96, "O109–H136": 0.99, "F133–H134": 3.97, "O135–H136": 1.79, "Zr112–O109": 2.16}, "stiff_vibrations_per_cm": [1581, 3304, 3720, 3833], "bonded_neighbours_Å": {"O109": "H136 0.99, Zr103 2.14, Zr112 2.16, Zr107 2.27", "Zr112": "F133 1.92, F131 2.19, F102 2.21, F117 2.27, F118 2.27, O86 2.09, O109 2.16, O88 2.25", "F133": "Zr112 1.92", "H134": "O135 0.96", "O135": "H134 0.96, H137 0.97, Zr103 2.57", "H136": "O109 0.99"}, "bader_charges_e": {"O109": -1.31, "Zr112": 2.79, "F133": -0.67, "H134": 0.64, "O135": -1.21, "H136": 0.67}, "gap_eV": {"r²SCAN+rVV10": 4.49, "HSE06-D3(BJ)": 5.65}, "dipole_e_Å": 0.6, "other_bonds_since_the_reactants": "Zr98–F121, Zr103–O135, Zr104–F129 and Zr108–F131 formed, and O90–Zr108 and Zr112–F121 parted"}, {"state": "the surface after the step", "is": "a minimum", "lengths_Å": {"Zr112–F133": 1.91, "O109–H136": 0.98, "Zr112–O109": 2.18}, "stiff_vibrations_per_cm": [3543], "bonded_neighbours_Å": {"O109": "H136 0.98, Zr103 2.14, Zr112 2.18, Zr107 2.26", "Zr112": "F133 1.91, F131 2.21, F102 2.22, F118 2.22, F117 2.28, O86 2.11, O109 2.18, O88 2.25", "F133": "Zr112 1.91", "H136": "O109 0.98"}, "bader_charges_e": {"O109": -1.3, "Zr112": 2.79, "F133": -0.66, "H136": 0.66}, "gap_eV": {"r²SCAN+rVV10": 4.59, "HSE06-D3(BJ)": 5.74}, "band_edges_from_the_vacuum_eV": {"r²SCAN+rVV10": {"highest_filled": -9.44, "lowest_empty": -4.86}, "HSE06-D3(BJ)": {"highest_filled": -10.31, "lowest_empty": -4.57}}, "dipole_e_Å": 0.12, "other_bonds_since_the_reactants": "Zr98–F121, Zr104–F129 and Zr108–F131 formed, and O81–Zr108, O90–Zr108, Zr106–F124 and Zr112–F121 parted"}, {"state": "the leaving gas", "is": "a molecule of H₂O", "lengths_Å": {"O135–H134": 0.96}, "stiff_vibrations_per_cm": [1642, 3811, 3914], "bonded_neighbours_Å": {"H134": "O135 0.96", "O135": "H137 0.96, H134 0.96"}, "bader_charges_e": {"H134": 0.57, "O135": -1.14}, "homo_lumo_gap_eV": {"r²SCAN+rVV10": 7.22, "HSE06-D3(BJ)": 7.97}}]}, "structures": {"about": "Positions in Å of the reacting groups and the atoms that hold them, with the vacuum along +z. The minima and saddles are r²SCAN+rVV10's. The slab is periodic in its plane, so two bonded atoms may be printed a cell apart.", "the path's start": "Zr103 10.03 -0.32 14.67; Zr107 7.67 2.10 14.60; O109 9.67 1.63 14.96; Zr112 10.72 3.38 15.11; F133 10.27 3.19 17.04; H134 9.78 2.02 17.73; O135 9.39 1.12 18.02; H136 9.99 0.43 17.61; H137 8.52 1.06 17.51", "the saddle": "Zr103 10.14 -0.39 14.61; Zr107 7.55 2.11 14.68; O109 9.67 1.58 15.25; Zr112 10.75 3.44 15.12; F133 10.34 3.28 16.98; H134 10.27 0.24 18.05; O135 9.57 0.34 17.39; H136 9.65 1.35 16.25; H137 8.72 0.42 17.83", "the path's end": "Zr103 10.15 -0.40 14.67; Zr107 7.53 2.12 14.69; O109 9.67 1.61 15.23; Zr112 10.77 3.46 15.10; F133 10.33 3.27 16.95; H134 10.05 -0.62 17.70; O135 9.54 -0.03 17.15; H136 9.67 1.49 16.21; H137 8.61 -0.04 17.42"}, "notes_on_the_results": {"doubts": ["At the path's start F133–H134 parted already. No saddle was located for that, and one may lie higher.", "By the path's start, Zr104–F129 formed too. The equation doesn't show that, and the energies include it.", "By the path's end, Zr112–F121 parted too. The equation doesn't show that, and the energies include it.", "One of the potential's lowest adsorbed complexes reacted as DFT relaxed it, by this step or another, so there may be a way with no barrier.", "By the path's start F129 and F131 have already moved by over 1 Å, with Zr104–F129 and Zr108–F131 formed, and O90–Zr108 and Zr106–F124 parted. No saddle was located for that, and one may lie higher.", "At the saddle none of the step's own bonds is clearly forming or breaking: each is either well beyond a bond's length or little changed by the unstable mode, in which H134 moves most. So it's either a very loose saddle or that of another motion on the way, such as a group's turning. Values that rest on it are this path's, and a better path may lie lower."]}, "run_times": ["search for the step's paths with the learned potential PET-MAD and D3(BJ) (137 atoms): 8,621 s on 16 vCPUs (AMD EPYC).", "starts for a second search with the learned potential PET-MAD and D3(BJ) (137 atoms): 435 s on 8 vCPUs (Intel Xeon).", "searches for saddles and their ends with a learned potential, and not DFT (137 atoms): 352 s on one shared H100.", "single points on a second search's paths with the learned potential PET-MAD and D3(BJ) (137 atoms): 226 s on 4 vCPUs (AMD EPYC).", "r²SCAN+rVV10 relaxation, with the learned potential PET-MAD choosing the steps, 10 runs (132 to 137 atoms): 53 to 416 s each on 16 vCPUs (AMD EPYC, Intel Xeon).", "r²SCAN+rVV10 single point, with a search for lower electronic states, 13 runs (132 to 137 atoms): 109 to 488 s each on 16 vCPUs (AMD EPYC, Intel Xeon).", "r²SCAN+rVV10 relaxation of a molecule in the DFT code, with the learned potential PET-MAD choosing the steps, 3 runs (2 to 3 atoms): 11 to 20 s each on 8 vCPUs (AMD EPYC).", "r²SCAN+rVV10 single point of a molecule in the DFT code, with a search for lower electronic states, 3 runs (2 to 3 atoms): 12 to 22 s each on 8 vCPUs (AMD EPYC).", "r²SCAN+rVV10 search for saddles and their ends in the DFT code, with the learned potential PET-MAD choosing the steps (137 atoms): 2,291 s on 16 vCPUs (Intel Xeon Platinum 8375C).", "search for the lowest product with the learned potential PET-MAD and D3(BJ), 2 runs (134 to 137 atoms): 640 to 956 s each on 16 vCPUs (AMD EPYC).", "first guesses at the step's saddles with the learned potential PET-MAD and D3(BJ) (134 atoms): 447 s on 16 vCPUs (AMD EPYC).", "relaxations with a learned potential, and not DFT (134 atoms): 43 s on one shared H100.", "checks of the proposed structures with the learned potential PET-MAD and D3(BJ) (134 atoms): 35 s on 8 vCPUs (AMD EPYC).", "rev-vdW-DF2 single point of a molecule in the DFT code, with a search for lower electronic states, 3 runs (2 to 3 atoms): 9 to 30 s each on 8 vCPUs (AMD EPYC, Intel Xeon).", "RPBE single point of a molecule in the DFT code, with a search for lower electronic states, 3 runs (2 to 3 atoms): 6 to 15 s each on 8 vCPUs (AMD EPYC, Intel Xeon).", "HSE06-D3(BJ) single point of a molecule in the DFT code, with a search for lower electronic states, 3 runs (2 to 3 atoms): 12 to 28 s each on 8 vCPUs (AMD EPYC, AMD EPYC 9755).", "ωB97M-V single point of a molecule in the DFT code, with a search for lower electronic states, 3 runs (2 to 3 atoms): 30 to 86 s each on 8 vCPUs (AMD EPYC, Intel Xeon).", "rev-vdW-DF2 single point, with a search for lower electronic states, 2 runs (132 to 137 atoms): 70 to 91 s each on 16 vCPUs (Intel Xeon).", "RPBE single point, with a search for lower electronic states, 2 runs (132 to 137 atoms): 72 to 93 s each on 16 vCPUs (AMD EPYC 9755, Intel Xeon).", "HSE06-D3(BJ) single point, with a search for lower electronic states, 2 runs (132 to 137 atoms): 504 to 580 s each on 16 vCPUs (AMD EPYC, Intel Xeon).", "ωB97M-V single point, with a search for lower electronic states, 2 runs (132 to 137 atoms): 1,462 to 4,327 s each on 16 vCPUs (AMD EPYC, Intel Xeon).", "rev-vdW-DF2 single points on 4 structures in the DFT code, with a search for lower electronic states (137 atoms): 328 s on 16 vCPUs (AMD EPYC).", "RPBE single points on 4 structures in the DFT code, with a search for lower electronic states (137 atoms): 320 s on 16 vCPUs (AMD EPYC 9755).", "HSE06-D3(BJ) single points on 4 structures in the DFT code, with a search for lower electronic states (137 atoms): 1,992 s on 16 vCPUs (Intel Xeon).", "ωB97M-V single points on 4 structures in the DFT code, with a search for lower electronic states (137 atoms): 12,555 s on 16 vCPUs (Intel Xeon).", "r²SCAN+rVV10 force constants by finite differences in the DFT code, 6 runs (132 to 137 atoms): 226 to 1,693 s each on 16 vCPUs (AMD EPYC, AMD EPYC 9755, Intel Xeon).", "r²SCAN+rVV10 force constants by finite differences in the DFT code, 3 runs (2 to 3 atoms): 25 to 109 s each on 8 vCPUs (AMD EPYC, Intel Xeon)."]}